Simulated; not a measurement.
{"formula": "CaLaFeO4", "space_group": "C222_1", "property": "electric field gradients and quadrupole couplings", "method": {"name": "r²SCAN+U (U = 2.5 eV on Fe)", "program": "dft", "known_error": "In our tests on 74 crystals, none a known magnet or with a U, 83 quadrupole couplings lay typically 10% from the measured ones, but small ones can be far off, and in four salts with nearly degenerate d orbitals Fe's Mössbauer splittings were mostly 1.6 to 3 times too large."}, "notes": ["The gradients are for atoms at rest. Vzz is the tensor's principal value of largest size. A coupling is the size of eQVzz/h, for the isotope's tabulated quadrupole moment Q (Stone, IAEA, INDC(NDS)-0833, 2021). A site's number counts its element's sites in the structure's order.", "The gradients are those of the magnetic state, whose order, uneven filling of the orbitals or slight distortion can give a site a gradient or an asymmetry that the structure's symmetry forbids. Where it makes a site's atoms differ, the largest is given. An NQR line leaves out the hyperfine field of that order, which would split it.", "The remaining notes are on the crystal's structure and ground state.", "In our tests on oxides, the gap in r²SCAN with a U missed measured ones by 0.5 eV on average, and was about as often too wide as too narrow.", "r²SCAN+U can choose the wrong magnetic order, or give one to a crystal that really has none."], "caution": "Some of these results are doubtful; see the notes after them.", "structure": {"cell": {"a": 5.417, "b": 12.479, "c": 5.417}, "sites": [["Ca", "4b", 0, 0.1033, 0.25], ["La", "4b", 0, 0.3913, 0.25], ["Fe", "4b", 0, 0.7544, 0.25], ["O", "4b", 0, 0.5784, 0.25], ["O", "4b", 0, 0.9196, 0.25], ["O", "8c", 0.2149, 0.2438, 0.4641]], "relaxed_in": "r²SCAN+U (U = 2.5 eV on Fe)", "starting_structure": "a calculated one from the Materials Project"}, "values": {"sites": {"Ca": {"Vzz_1e21_V_per_m2": -4.37, "asymmetry": 0.86, "isotope": "43Ca", "quadrupole_coupling_size_MHz": 4.31, "highest_NQR_line_MHz": 0.85}, "La": {"Vzz_1e21_V_per_m2": -18.5, "asymmetry": 0.43, "Vzz_axis": "along b (towards a neighbouring O)", "isotope": "139La", "quadrupole_coupling_size_MHz": 92.2, "highest_NQR_line_MHz": 19.4}, "Fe": {"Vzz_1e21_V_per_m2": 6.62, "asymmetry": 0.03}, "O1": {"Vzz_1e21_V_per_m2": -0.76, "asymmetry": 0.69, "isotope": "17O", "quadrupole_coupling_size_MHz": 0.468, "highest_NQR_line_MHz": 0.13}, "O2": {"Vzz_1e21_V_per_m2": -0.82, "asymmetry": 0.21, "isotope": "17O", "quadrupole_coupling_size_MHz": 0.506, "highest_NQR_line_MHz": 0.15}, "O3": {"Vzz_1e21_V_per_m2": 3.45, "asymmetry": 0.48, "isotope": "17O", "quadrupole_coupling_size_MHz": 2.14, "highest_NQR_line_MHz": 0.616}}}, "ground_state": {"method": "r²SCAN+U", "program": "dft", "energy_above_hull_meV_per_atom": 66, "magnetic_order": "antiferromagnetic"}, "notes_on_the_results": {"notes": ["Where the asymmetry is near 1, Vzz's sign and axis say little."]}, "run_times": {"this_property": ["r²SCAN+U single point with electric field gradients (14 atoms, 200 k-points, spin-polarised): 38 s on 16 vCPUs (AMD EPYC)."]}}